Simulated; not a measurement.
{"material": "amorphous Sb₂₅As₅Te₄₅S₂₅", "nominal_atomic_percent": {"As": 5.0, "S": 25.0, "Sb": 25.0, "Te": 45.0}, "how_its_cells_were_made": "A learned potential (a NEP) cooled 6 melts of about 100 atoms (starting temperature 1200 K) at 0.7 K/ps, under 0.3 GPa, and another, PET-MAD, annealed them. VASP, in r²SCAN+rVV10 without spin, then relaxed each glass's atoms and volume at 0 K. The melts were cooled under a load, which was chosen to bring six trial glasses near their measured densities. So fast a quench leaves more disorder than a real glass has, and the composition may really crystallise or unmix.", "cell": "Number 4 of 6. One cell's values scatter about the glass's.", "atoms_in_the_cell": {"As": 5, "S": 25, "Sb": 25, "Te": 45}, "structure": {"method": "A learned potential's quench, last relaxed in r²SCAN+rVV10 by our DFT code.", "cubic_cell_side_angstrom": 14.702, "positions_angstrom": {"As": [[8.54, 5.72, 14.56], [14.5, 2.87, 12.28], [11.31, 3.99, 13.71], [13.48, 5.01, 13.01], [13.89, 11.91, 7.7]], "S": [[4.47, 5.87, 10.19], [7.8, 8.95, 3.31], [2.63, 0.26, 5.1], [12.64, 12.15, 0.77], [0.57, 12.84, 6.18], [4.18, 8.56, 4.45], [12.6, 9.54, 3.0], [4.89, 0.98, 7.72], [10.69, 10.48, 8.79], [10.17, 8.44, 5.74], [0.92, 7.42, 4.0], [13.07, 10.54, 6.12], [10.58, 6.13, 13.69], [3.48, 11.76, 10.92], [5.53, 10.71, 1.19], [4.49, 8.31, 12.6], [6.6, 1.67, 10.62], [3.03, 7.49, 1.1], [6.12, 0.03, 4.32], [1.31, 4.73, 10.24], [12.17, 2.9, 6.65], [12.83, 8.66, 14.1], [12.88, 6.34, 5.56], [1.51, 9.21, 13.55], [6.71, 10.73, 12.36]], "Sb": [[11.34, 10.05, 0.87], [11.93, 8.69, 7.51], [4.68, 13.91, 10.78], [7.05, 11.24, 3.63], [14.12, 10.39, 12.94], [5.32, 6.63, 6.71], [13.56, 11.78, 3.06], [1.98, 9.5, 5.12], [8.65, 0.41, 10.26], [2.54, 6.63, 11.54], [6.64, 13.94, 7.01], [4.62, 2.15, 5.45], [13.96, 4.57, 6.84], [3.14, 6.53, 3.39], [6.17, 8.42, 1.49], [3.41, 3.74, 9.48], [6.46, 2.22, 13.14], [6.55, 8.51, 11.28], [4.37, 10.85, 13.3], [7.55, 0.47, 1.75], [10.45, 6.0, 5.48], [0.75, 8.49, 1.15], [4.15, 13.31, 3.91], [13.66, 0.92, 6.19], [2.53, 13.97, 7.42]], "Te": [[1.39, 12.94, 14.2], [5.32, 13.84, 13.61], [3.1, 4.9, 13.98], [8.9, 1.11, 7.49], [0.87, 1.52, 8.26], [7.58, 4.72, 12.27], [14.54, 4.9, 0.74], [7.55, 8.8, 7.41], [8.41, 11.32, 6.26], [7.06, 12.72, 9.68], [6.35, 3.16, 1.51], [9.26, 12.48, 2.29], [13.15, 1.11, 13.78], [10.61, 12.98, 4.78], [0.85, 2.9, 3.79], [8.16, 8.28, 14.13], [6.89, 4.8, 8.27], [4.35, 11.67, 6.2], [6.64, 5.77, 4.36], [10.25, 3.34, 11.22], [7.44, 3.46, 5.9], [0.18, 0.81, 2.14], [10.78, 11.55, 12.48], [10.3, 9.33, 10.9], [9.28, 0.84, 14.17], [13.02, 5.53, 9.43], [10.57, 6.47, 2.57], [3.62, 3.02, 2.52], [2.64, 0.47, 0.83], [1.38, 7.57, 7.3], [12.87, 2.53, 10.18], [13.81, 8.95, 10.46], [9.26, 2.12, 3.3], [13.0, 14.39, 11.39], [3.61, 2.66, 12.46], [10.44, 6.19, 8.9], [5.31, 9.61, 8.9], [12.15, 4.26, 2.11], [8.26, 13.09, 13.28], [3.15, 4.54, 6.5], [1.05, 13.4, 11.4], [1.76, 9.07, 9.55], [11.58, 0.65, 3.59], [11.96, 13.82, 7.67], [1.59, 11.07, 2.33]]}}, "density": {"method": "The volume that VASP's r²SCAN+rVV10 gave after the learned potential's quench.", "known_error": "It was about 4% under the measured density in 32 chalcogenide glasses and films.", "g_per_cm3": 5.21}, "thermal_conductivity": {"method": "Calculated by the harmonic theory of Allen and Feldman, in r²SCAN+rVV10 without spin, by our plane-wave PAW DFT code. That relaxed the cell's atoms again at its volume, to 0.003 eV/Å, and found its force constants by perturbation theory, at 300 eV and Γ. They were interpolated to 4×4×4 wavevectors. The long-ranged forces of the Born charges are left out in this cell, where the filled and empty levels at that k-point, which may be a defect's, lie within 0.5 eV, and the levels there are smeared by 0.05 eV. A mode's diffusivity sums its couplings to the others by the heat flux, and we gave that sum's delta function a Gaussian's standard deviation of 0.33 meV, which is four spacings of the lower half of the modes. The modes have Bose–Einstein statistics, and the structure is frozen at every temperature. Anharmonicity, the long free paths of sound waves, any electrons' heat and a film's interfaces are left out.", "known_error": "It usually reads low, and it failed its check on changes. For about 35 chalcogenide glasses and films at room temperature, it gave a median of about 0.75 of the measured value, and 0.6 to 1.15 for eight in ten. Most bulk selenides read about 0.7, as did Ge₂Sb₂Te₅, the best-measured film, while one laboratory's films and two Te-rich glasses mostly read high. It followed the changes among bulk Ge–Ga–Se glasses, but among like tellurides it did worse than assuming none. Other temperatures are unchecked, and many such glasses soften or crystallise below 600 K.", "cautions": ["Some of these results are doubtful; see the notes after them."], "at_300_k_w_per_m_k": 0.172, "along_x_y_and_z_at_300_k_w_per_m_k": [0.165, 0.172, 0.179], "by_temperature_w_per_m_k": {"100 K": 0.159, "150 K": 0.166, "200 K": 0.169, "250 K": 0.171, "300 K": 0.172, "400 K": 0.172, "500 K": 0.173, "600 K": 0.173}, "notes_on_the_results": {"cautions": ["In this cell, some interpolated modes away from Γ are imaginary, and are left out."]}}, "run_times": ["r²SCAN+rVV10 relaxation, perturbation theory and Allen–Feldman sums in our DFT code (100 atoms): 777 s on 16 vCPUs (AMD EPYC)."]}